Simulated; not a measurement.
{"formula": "ZnGeP2", "space_group": "I-42d", "property": "the elastic constants, and the bulk, shear and Young's moduli, in a hybrid", "method": {"name": "small strains in a hybrid, starting from the crystal as relaxed in r²SCAN0", "program": "dft", "run_in": "r²SCAN0", "as_run": ["The DFT code strained the relaxed crystal in r²SCAN0. Its stresses are corrected for a coarse k-mesh by runs of r²SCAN."], "in_general": "The crystal is strained slightly along each independent direction, in the hybrid that relaxed it and its own magnetic order. Each cell's atoms are relaxed on a coarse k-mesh, and r²SCAN's change of stress on a fine one corrects for that, except in a magnetic or correlated insulator, or where a strain nearly closes r²SCAN's gap. The moduli are Hill's means at 0 K. The DFT code relaxes the crystal and each strained cell's atoms, and gives the stresses. Our own scripts combine them and fit the constants."}, "notes": ["The DFT code strained the relaxed crystal in r²SCAN0. Its stresses are corrected for a coarse k-mesh by runs of r²SCAN."], "structure": {"cell": {"a": 5.444, "c": 10.674}, "sites": [["Zn", "4a", 0, 0, 0], ["Ge", "4b", 0, 0, 0.5], ["P", "8d", 0.2576, 0.25, 0.125]], "relaxed_in": "r²SCAN0", "starting_structure": "a measured one from the Crystallography Open Database"}, "values": {"bulk_modulus_in_GPa": 90, "shear_modulus_in_GPa": 58, "Young's_modulus_in_GPa": 142}, "notes_on_the_results": {"notes": ["Elastic constants in GPa (atoms relaxed under strains of about 1%, x along a and y in the plane of a and b): C₁₁ = 143, C₁₂ = 60.4, C₁₃ = 64.0, C₃₃ = 143, C₄₄ = 74.2, C₆₆ = 72.3.", "A polycrystal, by Hill's mean: bulk modulus 89.5 GPa, shear modulus 57.7 GPa, Young's modulus 142 GPa, Poisson's ratio 0.23.", "Held at the hybrid's lattice and not its own, and with its atoms relaxed, r²SCAN gives a bulk modulus of 86.7 GPa and a shear modulus of 55.7 GPa."]}, "run_times": {"this_calculation": ["r²SCAN relaxation in a fixed cell for the elastic constants, 3 runs (8 atoms, 147 k-points): from 24 s (3 steps) to 54 s (6 steps) on 4 vCPUs (AMD EPYC), summing to 2.1 min.", "r²SCAN relaxation in a fixed cell for the elastic constants, 2 runs (8 atoms, 147 k-points): 21 s (5 steps) and 29 s (4 steps) on 16 vCPUs.", "r²SCAN0 relaxation in a fixed cell for the elastic constants, 4 runs (8 atoms, 32 k-points): from 58 s (2 steps) to 6.7 min (3 steps) on 16 vCPUs, summing to 12 min.", "r²SCAN single point for the elastic constants, 8 runs (8 atoms): from 3 s (32 k-points) to 7 s (147 k-points) on 4 vCPUs (AMD EPYC), summing to 41 s.", "Together these used 3.5 vCPU-hours."]}}